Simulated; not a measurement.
{"formula": "FeO", "space_group": "C2/m", "property": "effective masses", "method": {"name": "r²SCAN+U without spin–orbit coupling or phonons, as the bare bands' conductivity masses, averaged over each edge's carriers at 300 K", "program": "The DFT code and BoltzTraP2 26.3.1"}, "notes": ["A carrier's mass is the harmonic mean over directions.", "The distance to the next band is the least at one k-point, among the states within 0.1 eV of the edge.", "The moments are held in their order, which a real crystal may have lost at 300 K. Another order, even of nearly the same energy, can halve or double a heavy mass.", "Values are capped at 50 mₑ. A heavier mass is only rough, and the interpolation's noise can make it far too light.", "These masses can depend strongly on the U, and with the same U two codes differed by a quarter in one of our tests. Real carriers in such a crystal may hop as small polarons, which are left out.", "The remaining notes are on the crystal's structure and ground state.", "A real form can lie above another if it is made at high pressure or temperature. DFT can also misrank two forms, as r²SCAN puts rutile above anatase, and hcp Co above bcc.", "In our tests on oxides, the gap in r²SCAN with a U missed measured ones by 0.5 eV on average, and was about as often too wide as too narrow.", "r²SCAN+U can choose the wrong magnetic order, or give one to a crystal that really has none.", "With a U, an order of the d orbitals can distort a crystal far more than it really does."], "caution": "Some of these results are doubtful; see the notes after them.", "structure": {"cell": {"a": 5.113, "b": 3.202, "c": 3.185, "beta": 127.23}, "sites": [["Fe", "2a", 0, 0, 0], ["O", "2d", 0, 0.5, 0.5]], "relaxed_in": "r²SCAN+U (U = 2.5 eV on Fe)", "starting_structure": "a measured one from the Crystallography Open Database"}, "values": {"electron_mass_mₑ": 0.36, "electron_masses_by_direction_mₑ": {"at 3° from c": 0.35, "along b": 0.36, "at 3° from the normal to the bc plane": 0.37}, "electron_density_of_states_mass_mₑ": 0.35, "effective_density_of_conduction_states_at_300_K_per_cm3": 5.3e+18, "distance_to_the_next_conduction_band_of_its_spin_eV": 1.24, "hole_mass_mₑ": 7.3, "hole_masses_by_direction_mₑ": {"along b": 2.9, "at 14° from the normal to the ab plane": 17, "at 14° from a": "over 50"}, "hole_density_of_states_mass_mₑ": 20, "effective_density_of_valence_states_at_300_K_per_cm3": 2.3e+21, "distance_to_the_next_valence_band_of_its_spin_eV": 1.18}, "ground_state": {"method": "r²SCAN+U", "program": "dft", "energy_above_hull_meV_per_atom": 28, "magnetic_order": "antiferromagnetic"}, "notes_on_the_results": {"notes": ["Holes: 2.88 mₑ along b, 17.2 at 14° from the normal to the ab plane and 240 at 14° from a, with a harmonic mean of 7.32. Their density-of-states mass, with all bands and valleys, is 20.1 mₑ. At the edge's own wavevector, the next band of its spin lies 1.26 eV lower. Among the states within 0.1 eV of the edge, that vertical distance falls to about 1.18 eV.", "The magnetic cell is twice as large as the crystal's primitive cell. That folds the bands, so the next band can be the same one, brought from another wavevector.", "The remaining notes are on the crystal's structure and ground state.", "The crystal's structure is within 0.1 Å of space group I4/mmm.", "The crystal's relaxation began in space group R-3m with 2 atoms in the primitive cell, and didn't keep that symmetry.", "Another structure of this formula, one from the Materials Project in space group C2/c, lies 10 meV per atom below the crystal.", "The lowest calculated mixture of competing phases rests on the fitted energy of Fe, with which that metal's compounds are usually off by 0.1 eV for each of its atoms, and seldom by over 0.3. Alloys and other metal-rich compounds of Fe are left out in r²SCAN+U, and one of them might lower the mixture."], "on_the_method": {"known_error": "We have no test on magnets or on bands as narrow as its holes', whose masses depend strongly on the functional and the U, and whose real carriers often hop as small polarons."}}, "run_times": {"this_property": ["r²SCAN+U single point with band energies, 6 runs (4 atoms, 864 k-points, spin-polarised): from 8 s (bands at 124 k-points) to 22 s (bands at 349 k-points) on 4 vCPUs, summing to 98 s.", "BoltzTraP2, band interpolation and Boltzmann transport (4 atoms, 4 bands, 732 irreducible k-points): 26 s on 4 vCPUs (AMD EPYC).", "Together these used 8.3 vCPU-minutes."]}}